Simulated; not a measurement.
{"material": "amorphous SiO₂/largely crystalline HfO₂ with an oxide layer of 75% Li and 25% Eu", "family": "dipole layers between amorphous silica and largely crystalline hafnia", "design": {"dopant": "Li", "codopant": "Eu", "share": 25}, "added_cations_1e14_per_cm2": {"Eu": 1.81, "Li": 5.44}, "method": "Learned potentials made this structure. NEP89 quenched the two films, and PET-MAD relaxed them, and then, with every mass set to 25 u, melted the middle of the stack at 5000 K, held it at 3200 K for 4.5 ps, cooled it to 1400 K in 9 ps and then to 100 K, and relaxed it. r²SCAN in VASP at 420 eV (PAW, Γ point, dipole correction) then relaxed it for up to 12 steps, towards 0.12 eV/Å. Atoms tagged 0 stayed where the potentials put them, and those tagged 2 moved as one body. A threshold shift is the vacuum step of a blank, which is the same stack with a layer of HfO₂, less this stack's. The learned potential is poor for open 4f shells, so it melted Y in place of Eu, and only the DFT relaxation tells the two apart. There Eu is trivalent, with its 4f electrons held in the core, so their levels are left out of the gap. Our DFT code has no PAW file of Eu, Gd or Yb with 4f in the core, so VASP calculated these cells. The undoped ones are our DFT code's.", "check_against_measurements": "This method missed its check: for six elements, differences between mean shifts were 0.32 V off, where 0.25 was allowed and predicting no change gives 0.44. That supports a large change's direction, and not its size. The other quantities are unchecked. No measured shift was compared for Eu. No measured shift was compared for Li.", "limits": "There is no silicon channel, gate metal or fixed charge, and the layer was put at the interface by hand. The potentials have no explicit long-range electrostatics. PET-MAD's energies favour large dipoles more than r²SCAN's do, so it probably exaggerates differences between layers. The slab's free faces can set its gap. The melt's height is fixed by an assumed volume for each oxide, which the added thickness mostly repeats.", "note": "This is one small glass. Its step scatters from glass to glass by 0.6 to 1.2 V, depending on the layer, so only the mean of many is a prediction. A state's shares are of its weight inside VASP's PAW spheres, and another division would give other shares.", "zero_of_the_shifts": "The blank only adds HfO₂ to HfO₂, which should shift nothing, yet its vacuum step lies 0.26 ± 0.05 V from that of the stack with no layer, for an unknown cause. So the zero of these shifts is unsure by about that much, and those from the blank were mostly more negative than the measured ones.", "threshold_shift_of_all_cells_V": {"mean": -0.708, "standard_error": 0.075, "cells": 128, "mean_from_the_stack_with_no_layer": -0.443}, "r2SCAN": {"vacuum_step_hafnia_less_silica_eV": -1.625, "slab_gap_eV": 3.944, "highest_filled_state_shares": {"O": 0.89, "Si": 0.0, "Hf": 0.08, "Eu": 0.03, "Li": 0.0}, "lowest_empty_state_shares": {"O": 0.15, "Si": 0.0, "Hf": 0.85, "Eu": 0.0, "Li": 0.0}, "threshold_shift_V": -0.233, "largest_force_left_eV_per_angstrom": 0.104, "dopants": {"Eu": {"effective_coordination_number": 5.55, "oxygen_bond_angstrom": 2.335, "share_of_its_oxygens_on_Si": 0.45, "share_of_its_oxygens_on_Hf": 0.64}, "Li": {"effective_coordination_number": 2.96, "oxygen_bond_angstrom": 1.961, "share_of_its_oxygens_on_Si": 0.65, "share_of_its_oxygens_on_Hf": 0.47}}, "Si_O_Si_bridges": 44, "oxygens_on_one_Si": 9, "O_O_bonds": 0}, "structure_from_the_learned_potentials": {"cell_angstrom": [10.5, 10.5, 28.0], "elements": "O O Si O Si O O O O O Si Si O O O O O O O Si O O Si O O O O O Si O O O O Si O Si O Si O O Si O O O Si O O O Si O Si Si Si Si Si O O O O O O O O O Si Si Si Si O Si O Si Hf O O O Hf Hf O O O O O O Hf Hf O O O O O O O O O O O O O O O Hf Hf O O Hf Hf O O Hf Hf O O O Hf O O Hf Hf Hf O Hf O O O O O Hf O O Hf Hf O Hf O O O O Hf Hf O O Hf Hf O Eu O Li Li Li Li Li Eu O O O O Li", "tags": "00010011011110000011101100110101000001010110010010111111110011111000000011221221212122212111122122222211211112222122112211212112221121111212111211111111111111", "positions_angstrom": [[3.497, 2.172, 6.342], [4.709, 10.22, 8.67], [0.591, 2.062, 8.704], [7.496, 2.588, 9.413], [2.102, 1.363, 6.353], [1.678, 7.81, 5.245], [0.886, 2.252, 10.279], [3.015, 3.756, 11.191], [9.574, 1.588, 8.361], [8.653, 0.47, 10.556], [6.982, 4.061, 9.812], [9.497, 5.156, 11.81], [5.667, 3.814, 10.737], [1.025, 2.388, 5.687], [9.637, 4.157, 6.436], [4.038, 8.484, 5.897], [7.383, 0.137, 8.312], [5.687, 0.768, 6.502], [4.629, 8.446, 10.714], [4.438, 4.577, 11.471], [10.205, 5.936, 10.397], [10.448, 8.305, 8.978], [4.56, 1.023, 9.65], [8.053, 4.742, 10.784], [1.365, 6.654, 7.625], [8.922, 6.267, 8.056], [8.182, 7.607, 10.27], [2.28, 7.658, 9.907], [2.509, 8.99, 6.003], [8.284, 9.103, 12.407], [2.26, 10.498, 5.477], [3.182, 1.206, 10.467], [4.19, 7.248, 8.273], [8.236, 1.189, 9.18], [9.948, 6.637, 5.71], [6.011, 10.142, 7.644], [7.526, 5.428, 6.016], [3.88, 7.314, 9.849], [5.747, 3.474, 6.417], [5.256, 9.878, 12.919], [4.978, 2.168, 6.957], [6.33, 7.474, 12.374], [0.569, 5.485, 12.602], [4.911, 2.234, 8.6], [9.001, 5.64, 6.564], [3.804, 7.862, 13.261], [5.216, 6.1, 6.377], [1.629, 1.094, 7.901], [1.027, 5.205, 14.165], [0.963, 3.523, 8.064], [4.964, 8.394, 12.298], [9.439, 7.016, 9.406], [5.663, 0.895, 12.402], [2.228, 2.314, 11.221], [7.896, 7.631, 11.883], [4.042, 5.892, 10.545], [8.662, 6.395, 12.597], [0.008, 4.138, 14.809], [6.573, 4.87, 8.47], [2.074, 9.091, 7.555], [7.267, 1.106, 12.709], [5.696, 0.825, 10.771], [9.396, 3.619, 12.473], [4.752, 2.048, 12.958], [8.528, 0.176, 12.138], [6.244, 4.941, 6.863], [4.938, 7.596, 6.905], [1.471, 7.997, 8.551], [6.199, 8.6, 7.177], [1.042, 6.544, 6.026], [1.518, 5.007, 5.742], [0.704, 3.779, 6.462], [9.859, 9.316, 18.631], [4.709, 2.702, 18.853], [6.439, 6.583, 20.94], [9.939, 4.06, 20.75], [6.458, 3.891, 18.551], [8.189, 5.468, 21.232], [8.185, 9.347, 22.686], [8.156, 0.07, 19.105], [6.439, 4.059, 20.748], [1.008, 2.776, 18.37], [2.939, 6.582, 20.942], [8.245, 8.122, 18.223], [4.688, 5.469, 21.232], [1.187, 0.22, 21.218], [8.192, 6.908, 22.752], [0.899, 8.0, 18.298], [9.938, 1.34, 20.932], [1.203, 1.547, 15.243], [9.941, 0.194, 17.134], [6.351, 2.431, 16.995], [4.674, 5.195, 19.082], [4.686, 9.348, 22.69], [4.689, 6.907, 22.755], [9.931, 5.433, 17.168], [6.436, 9.311, 20.736], [4.687, 4.094, 22.701], [9.939, 6.585, 20.93], [4.686, 1.652, 22.747], [9.939, 9.314, 20.735], [6.439, 8.057, 22.323], [4.714, 6.388, 17.233], [4.643, 10.423, 19.015], [2.939, 9.309, 20.736], [1.299, 6.371, 17.114], [9.952, 4.147, 18.689], [8.501, 2.815, 18.194], [6.431, 5.284, 17.134], [1.188, 5.468, 21.231], [9.939, 8.056, 22.317], [1.189, 4.094, 22.703], [1.188, 1.652, 22.749], [3.009, 5.17, 17.077], [2.939, 8.057, 22.323], [2.938, 1.335, 20.931], [8.818, 2.126, 15.338], [4.757, 1.198, 17.311], [9.939, 2.801, 22.33], [6.438, 2.801, 22.328], [8.154, 5.136, 19.194], [1.335, 1.169, 17.187], [8.187, 4.094, 22.704], [2.86, 10.275, 17.066], [2.937, 4.058, 20.747], [4.935, 7.939, 18.519], [1.252, 10.436, 19.073], [4.687, 0.219, 21.216], [1.184, 6.907, 22.752], [6.438, 1.335, 20.934], [8.087, 1.292, 16.963], [2.999, 3.8, 18.589], [8.188, 1.652, 22.751], [2.906, 9.016, 18.584], [9.804, 0.635, 12.936], [1.282, 5.252, 19.072], [5.252, 7.285, 15.531], [1.187, 9.347, 22.689], [10.307, 2.284, 13.902], [8.188, 0.222, 21.217], [3.089, 2.42, 16.954], [1.089, 6.535, 15.128], [6.565, 9.172, 18.64], [2.938, 2.801, 22.326], [1.745, 2.087, 12.742], [3.993, 9.027, 15.198], [6.509, 10.341, 17.021], [1.576, 5.679, 10.956], [7.588, 3.139, 12.264], [8.152, 6.303, 17.702], [3.545, 6.018, 13.783], [9.033, 4.163, 15.816], [3.218, 2.459, 14.465], [4.848, 5.034, 12.925], [2.503, 4.551, 14.208], [2.984, 7.723, 16.933], [4.439, 0.701, 15.366], [5.927, 6.268, 13.915]]}, "structure_after_r2SCAN": {"cell_angstrom": [10.5, 10.5, 28.0], "elements": "O O Si O Si O O O O O Si Si O O O O O O O Si O O Si O O O O O Si O O O O Si O Si O Si O O Si O O O Si O O O Si O Si Si Si Si Si O O O O O O O O O Si Si Si Si O Si O Si Hf O O O Hf Hf O O O O O O Hf Hf O O O O O O O O O O O O O O O Hf Hf O O Hf Hf O O Hf Hf O O O Hf O O Hf Hf Hf O Hf O O O O O Hf O O Hf Hf O Hf O O O O Hf Hf O O Hf Hf O Eu O Li Li Li Li Li Eu O O O O Li", "tags": "00010011011110000011101100110101000001010110010010111111110011111000000011221221212122212111122122222211211112222122112211212112221121111212111211111111111111", "positions_angstrom": [[3.497, 2.172, 6.342], [4.709, 10.22, 8.67], [0.591, 2.062, 8.704], [7.508, 2.593, 9.417], [2.102, 1.363, 6.353], [1.678, 7.81, 5.245], [0.935, 2.261, 10.271], [3.09, 3.778, 11.181], [9.574, 1.588, 8.361], [8.704, 0.479, 10.547], [7.013, 4.074, 9.808], [9.532, 5.222, 11.789], [5.703, 3.849, 10.728], [1.025, 2.388, 5.687], [9.637, 4.157, 6.436], [4.038, 8.484, 5.897], [7.383, 0.137, 8.312], [5.687, 0.768, 6.502], [4.643, 8.519, 10.655], [4.492, 4.605, 11.489], [10.214, 5.988, 10.38], [10.448, 8.305, 8.978], [4.591, 1.022, 9.648], [8.097, 4.75, 10.771], [1.365, 6.654, 7.625], [8.922, 6.267, 8.056], [8.183, 7.652, 10.245], [2.288, 7.65, 9.909], [2.509, 8.99, 6.003], [8.363, 9.144, 12.41], [2.26, 10.498, 5.477], [3.232, 1.205, 10.492], [4.19, 7.248, 8.273], [8.236, 1.189, 9.18], [9.948, 6.637, 5.71], [6.011, 10.142, 7.644], [7.526, 5.428, 6.016], [3.9, 7.338, 9.848], [5.747, 3.474, 6.417], [5.31, 9.932, 12.888], [4.978, 2.168, 6.957], [6.351, 7.555, 12.311], [0.561, 5.656, 12.587], [4.911, 2.234, 8.6], [9.001, 5.64, 6.564], [3.797, 7.954, 13.173], [5.216, 6.1, 6.377], [1.629, 1.094, 7.901], [1.098, 5.369, 14.116], [0.963, 3.523, 8.064], [4.983, 8.458, 12.233], [9.431, 7.041, 9.385], [5.754, 0.935, 12.352], [2.286, 2.35, 11.191], [7.923, 7.695, 11.857], [4.097, 5.959, 10.616], [8.632, 6.427, 12.573], [0.127, 4.247, 14.753], [6.573, 4.87, 8.47], [2.074, 9.091, 7.555], [7.348, 1.145, 12.688], [5.77, 0.81, 10.728], [9.505, 3.678, 12.435], [4.853, 2.119, 12.843], [8.625, 0.222, 12.138], [6.244, 4.941, 6.863], [4.938, 7.596, 6.905], [1.471, 7.997, 8.551], [6.199, 8.6, 7.177], [1.042, 6.544, 6.026], [1.518, 5.007, 5.742], [0.704, 3.779, 6.462], [10.116, 9.477, 18.515], [4.965, 2.894, 18.742], [6.706, 6.744, 20.805], [10.206, 4.221, 20.616], [6.722, 4.067, 18.433], [8.456, 5.629, 21.098], [8.451, 9.508, 22.551], [8.416, 0.245, 18.987], [6.706, 4.22, 20.614], [1.273, 2.957, 18.29], [3.205, 6.743, 20.807], [8.507, 8.302, 18.113], [4.955, 5.63, 21.097], [1.454, 0.381, 21.083], [8.459, 7.069, 22.618], [1.139, 8.181, 18.191], [10.205, 1.5, 20.797], [1.371, 1.742, 15.214], [10.198, 0.362, 17.052], [6.622, 2.581, 16.946], [4.928, 5.376, 18.958], [4.953, 9.509, 22.555], [4.955, 7.068, 22.62], [10.185, 5.61, 17.088], [6.702, 9.472, 20.602], [4.954, 4.255, 22.566], [10.206, 6.746, 20.796], [4.953, 1.813, 22.612], [10.206, 9.475, 20.6], [6.706, 8.218, 22.188], [4.951, 6.527, 17.109], [4.892, 10.585, 18.9], [3.205, 9.47, 20.601], [1.541, 6.53, 17.046], [10.212, 4.317, 18.573], [8.804, 3.01, 18.007], [6.682, 5.437, 17.008], [1.454, 5.629, 21.096], [10.206, 8.217, 22.182], [1.456, 4.255, 22.568], [1.455, 1.812, 22.614], [3.255, 5.304, 16.942], [3.205, 8.218, 22.188], [3.204, 1.496, 20.796], [8.971, 2.203, 15.231], [5.028, 1.367, 17.216], [10.205, 2.962, 22.195], [6.705, 2.962, 22.194], [8.409, 5.298, 19.074], [1.58, 1.342, 17.121], [8.454, 4.255, 22.57], [3.069, 10.421, 16.952], [3.203, 4.219, 20.612], [5.243, 8.118, 18.324], [1.511, 10.604, 18.971], [4.953, 0.38, 21.082], [1.45, 7.068, 22.618], [6.705, 1.496, 20.799], [8.337, 1.417, 16.884], [3.255, 3.964, 18.474], [8.455, 1.813, 22.616], [3.15, 9.193, 18.472], [9.899, 0.711, 12.924], [1.552, 5.431, 18.954], [5.376, 7.311, 15.34], [1.454, 9.508, 22.554], [10.462, 2.387, 13.834], [8.455, 0.383, 21.082], [3.332, 2.554, 16.893], [1.228, 6.688, 15.088], [6.836, 9.332, 18.522], [3.205, 2.962, 22.192], [1.829, 2.15, 12.722], [4.15, 9.183, 15.087], [6.766, 10.5, 16.918], [1.582, 5.998, 11.016], [7.68, 3.173, 12.244], [8.432, 6.472, 17.564], [3.742, 6.156, 13.853], [9.153, 4.225, 15.794], [3.398, 2.686, 14.397], [4.957, 5.022, 12.953], [2.579, 4.743, 14.068], [3.226, 7.851, 16.897], [4.704, 0.874, 15.304], [6.156, 6.26, 13.813]]}, "run_times": ["melt and quench of 2 cells with the learned potential PET-MAD, 64 runs (158 atoms): 2,385 to 8,023 s each on 4 vCPUs (AMD EPYC, Intel Xeon).", "r²SCAN relaxation in VASP, 128 runs (158 atoms): 841 to 3,343 s each on 16 vCPUs (AMD EPYC, Intel Xeon).", "HSE06 single point in VASP, 4 runs (158 atoms): 1,158 to 1,667 s each on 16 vCPUs (AMD EPYC, Intel Xeon)."]}